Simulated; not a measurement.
{"formula": "Fr2AmO3", "space_group": "Cmc2_1", "property": "effective masses", "method": {"name": "r²SCAN without spin–orbit coupling or phonons, as the bare bands' conductivity masses, averaged over each edge's carriers at 300 K", "program": "The DFT code and BoltzTraP2 26.3.1"}, "notes": ["A carrier's mass is the harmonic mean over directions.", "The distance to the next band is the least at one k-point, among the states within 0.1 eV of the edge.", "A density-of-states mass is that of one band with both spins which would hold as many carriers.", "The moments are held in their order, which a real crystal may have lost at 300 K. Another order, even of nearly the same energy, can halve or double a heavy mass.", "Values are capped at 50 mₑ. A heavier mass is only rough, and the interpolation's noise can make it far too light.", "In reality an actinide's 5f bands are much changed by spin–orbit coupling and by correlation, which are left out, so the figures for any edge that is made of them are only a rough guide.", "Coordinates of k are in the reciprocal axes of the conventional cell.", "The remaining notes are on the crystal's structure and ground state.", "Nearly all the compounds of Am and Fr from which the hull is built are copies of like elements' compounds, so a missing competing phase is likelier than usual.", "A partly filled 5f shell has several states in r²SCAN, and a calculation can end in one that is up to 0.1 eV per atom above the lowest, with another gap and another ranking of the magnetic orders. In our tests against measurement, r²SCAN bound trivalent americium too weakly, by about 0.8 eV for each Am atom, and tetravalent by 0.4. So it can make americium divalent where it really isn't.", "The ground state's moments on americium are the spins alone, without the orbital moments that spin–orbit coupling brings. In trivalent americium, the usual kind, the orbital moment cancels the spin, so americium may really have no moment.", "r²SCAN puts the filled 5f levels of americium too high and the empty ones too low, so the real gap may be much wider than r²SCAN's, as it was by 1.5 to 2 eV in our tests of three dioxides.", "The ground state's two gaps alone don't show whether spin–orbit coupling has inverted the bands.", "With spin–orbit coupling a gap in r²SCAN is usually too narrow, unless the bands are inverted, so it needn't be nearer the real one than the gap without.", "r²SCAN can choose the wrong magnetic order, or give one to a crystal that really has none."], "caution": "Some of these results are doubtful; see the notes after them.", "values": {"electron_mass_mₑ": 9.0, "electron_masses_by_direction_mₑ": {"along c": 3.1, "along a": "over 50", "along b": "over 50"}, "electron_density_of_states_mass_mₑ": 7.2, "effective_density_of_conduction_states_at_300_K_per_cm3": 4.9e+20, "conduction_bottom_at": "zone-boundary point k = (1, 0, 0)", "distance_to_the_next_conduction_band_of_its_spin_eV": 0.39, "distance_to_the_conduction_bottom_of_the_other_spin_eV": 1.61, "hole_mass_mₑ": 4.7, "hole_masses_by_direction_mₑ": {"along c": 1.6, "along b": "over 50", "along a": "over 50"}, "hole_density_of_states_mass_mₑ": 6.9, "effective_density_of_valence_states_at_300_K_per_cm3": 4.6e+20, "valence_top_at": "zone-boundary point k = (1, 0, 0)", "distance_to_the_next_valence_band_of_its_spin_eV": 0.06, "distance_to_the_valence_top_of_the_other_spin_eV": 1.22}, "structure": {"cell": {"a": 11.812, "b": 7.652, "c": 6.603}, "sites": [["Fr", "8b", 0.1644, 0.1361, 0], ["Am", "4a", 0, 0.4314, 0.4582], ["O", "4a", 0, 0.1679, 0.4013], ["O", "8b", 0.1166, 0.4835, 0.7161]], "relaxed_in": "r²SCAN", "starting_structure": "a guess, made by putting other elements into another crystal's structure, with its cell estimated from like compounds, by learned potentials and a fit to DFT's volumes"}, "ground_state": {"method": "r²SCAN", "program": "dft", "energy_above_hull_meV_per_atom": 0, "magnetic_order": "ferromagnetic", "kind_of_order_is_decided_in_this_method": false}, "notes_on_the_results": {"notes": ["Electrons, whose edge lies at the zone-boundary point k = (1, 0, 0): 3.09 mₑ along c, 210 along a and 260 along b, with a harmonic mean of 9.04. Their density-of-states mass, that of one band with both spins which would hold as many carriers as all their valleys do, is 7.21 mₑ. At the edge's own wavevector, the next band of its spin lies 0.60 eV higher. Among the states within 0.1 eV of the edge, that vertical distance falls to about 0.39 eV. The other spin's edge lies about 1.61 eV higher.", "Holes, whose edge lies at the zone-boundary point k = (1, 0, 0): 1.57 mₑ along c, 270 along b and 720 along a, with a harmonic mean of 4.68. Their density-of-states mass, that of one band with both spins which would hold as many carriers as all their valleys do, is 6.93 mₑ. At the edge's own wavevector, the next band of its spin lies 0.24 eV lower. Among the states within 0.1 eV of the edge, that vertical distance falls to about 0.06 eV. The other spin's edge lies about 1.22 eV lower.", "The gap of these bands, 0.49 eV, is well under HSE06's, 2.05, so their edges may be other states than the real ones, or have other shapes.", "The remaining notes are on the crystal's structure and ground state.", "The magnetic order is undecided, since the lowest states are too close to rank with confidence."], "on_the_method": {"known_error": "We have no test on magnets or on bands as narrow as its electrons' and holes', whose masses depend strongly on the functional, and whose real carriers often hop as small polarons."}}, "run_times": {"this_property": ["r²SCAN single point with band energies, 5 runs (12 atoms, 192 k-points, spin-polarised): from 76 s (bands at 39 k-points) to 4.3 min (bands at 320 k-points) on 16 vCPUs, summing to 14 min.", "BoltzTraP2, band interpolation and Boltzmann transport (12 atoms, 8 bands, 487 irreducible k-points): 5 s on 4 vCPUs (AMD EPYC).", "Together these used 3.7 vCPU-hours."]}}